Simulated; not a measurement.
{"formula": "IrPd5", "space_group": "P-6m2", "property": "optical response and colour of a metal", "method": {"name": "r²SCAN", "program": "dft", "known_error": "In our tests on 21 metals, its reflectance near 633 nm missed the measured one by 4 percentage points in the median, but by 19 to 28 in copper, TiN and AuAl₂, and in an earlier test by 38 in VN."}, "notes": ["The spectrum is that of independent particles, without local fields or spin–orbit coupling. The free electrons' damping isn't calculated, but taken as 0.1 eV. The transitions between bands are smeared by 0.1 eV, and their lifetimes, which would smooth peaks and dips, are left out.", "A reflectance is a flat surface's at normal incidence, and the colour is that of its mirror reflection in daylight. They and ε are means over polarisations. The film is free-standing and has that mean ε, and the sunlight is AM1.5G. The sphere is far smaller than the wavelength, and a value for a range is a mean over photon energy.", "These are the figures of the magnetic order that is given, and can change much with that order. The plasma energy and colour can be far off if the moments are false.", "The lowest plasmon is taken as the first energy at which ε₁ rises through zero with an ε₂ under 2, or under 5 if that zero is sharp. The strongest peak of energy loss can lie far higher. Over 8 eV ε₁ often grazes zero, so the plasmon can be many eV wide, and another zero could have counted. Its energy hasn't been tested against measurement.", "The remaining notes are on the crystal's structure and ground state.", "The magnetic orders were compared without spin–orbit coupling, which is strong on Ir, and can change which is lowest.", "r²SCAN can give a metal moments that are too large, or that the real one lacks, and can choose the wrong order."], "structure": {"cell": {"a": 2.742, "c": 13.701}, "sites": [["Ir", "1a", 0, 0, 0], ["Pd", "1d", "1/3", "2/3", 0.5], ["Pd", "2g", 0, 0, 0.3322], ["Pd", "2h", "1/3", "2/3", 0.1633]], "relaxed_in": "r²SCAN", "starting_structure": "a calculated one from the Alexandria database"}, "values": {"unscreened_plasma_energy_of_free_electrons_eV": 5.83, "least_unscreened_plasma_energy_over_polarisations_eV": 4.59, "polarisation_of_plasmon_and_onset": "across c", "lowest_plasmon_eV": 8.05, "interband_onset_eV": null, "reflectance_percent": {"450 nm": 66, "550 nm": 66, "633 nm": 69, "650 nm": 69}, "permittivity_at_633_nm": {"ε1": -14, "ε2": 22}, "interband_ε2": {"0.5 eV": 129, "0.75 eV": 81, "1 eV": 47, "1.25 eV": 35, "1.5 eV": 27, "2 eV": 21, "3 eV": 13, "5 eV": 5.2}, "plasmonic_quality_−ε1/ε2_at_633_nm": 0.62, "colour_CIELAB": {"L*": 85, "a*": 2, "b*": 1, "C*": 2}, "sunlight_absorbed_by_an_opaque_piece_percent": 26, "daylight_through_a_10_nm_film_percent": 19, "width_of_hyperbolic_range_eV": 0.0, "absorption_of_a_small_sphere_in_water_um2_per_um3": {"400 to 700 nm": 13, "700 to 1350 nm": 3.0}, "mean_interband_ε2_from_800_to_2500_nm": 57}, "ground_state": {"method": "r²SCAN", "program": "dft", "energy_above_hull_meV_per_atom": 83, "magnetic_order": "ferromagnetic"}, "notes_on_the_results": {"notes": ["The free electrons' plasma energy is 5.83 eV (6.4 across c and 4.6 along c). The plasmon is given for light polarised across c, where the crystal conducts best. With the transitions between bands, the lowest plasmon lies at 8.05 eV, where that polarisation's ε₁ rises through zero and ε₂, with the free electrons' part, is 1.7. By axis, the lowest plasmons are: none under 8 eV across c and 7.80 eV along c.", "For light polarised across c, the ε₂ of the transitions between bands is already over 1 at 0.3 eV, the lowest energy that is looked at, so no onset is given. A clear window, in which it stays under 1 just above the plasmon, is looked for only where the plasmon lies under 5 eV.", "The absorption of a small sphere of it in water has no strong, clear peak between 0.5 and 5 eV, but rises to 102 μm² per μm³ by 5 eV. The sphere's plasmon needs ε₁ near −3.5 and a small ε₂.", "From 7.81 eV to 8 eV, the highest that is looked at, ε₁ is negative for one polarisation and positive for another. But to count as hyperbolic it has to be larger in size than ε₂ in both, and no such range is 0.05 eV wide. Within that stretch it comes nearest at 7.91 eV, where ε is −0.21 + 1.8i across c and 0.17 + 1.5i along c."]}, "run_times": {"this_property": ["r²SCAN single point with independent-particle optics (6 atoms, 1,296 k-points, 118 bands, k·p interpolation between the k-points, spin-polarised): 6.8 min on 4 vCPUs (Intel Xeon)."]}}